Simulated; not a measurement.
{"formula": "Ti4Cu3Ga2", "space_group": "C2/m", "property": "magnetic ground state among collinear orders", "method": {"name": "r²SCAN", "program": "dft", "known_error": "On metals with no moment on V to Ni or in an f shell in our tests, it told rightly whether a magnet has a net moment or is an antiferromagnet in 4 of 7, gave moments to 7 of 18 that have no magnetic order, and made weak magnets' moments several times too large. Its competing phases and elements may have used any of our builds. Put on one zero, their energies agreed within 0.13 meV per atom in nine of ten, but about one magnetic run in fifty ended in another state."}, "notes": ["The moments are spins alone, and a site's is that within a sphere whose radius is about 0.4 of its atom's shortest bond.", "A label such as Ti1 counts that element's sites, in the structure's order.", "r²SCAN can give a metal moments that are too large, or that the real one lacks, and can choose the wrong order."], "caution": "Some of these results are doubtful; see the notes after them.", "structure": {"cell": {"a": 8.752, "b": 4.067, "c": 7.977, "beta": 112.82}, "sites": [["Ti", "4i", 0.0272, 0, 0.3414], ["Ti", "4i", 0.3426, 0, 0.1132], ["Cu", "2a", 0, 0, 0], ["Cu", "4i", 0.3479, 0, 0.4465], ["Ga", "4i", 0.3071, 0, 0.7524]], "relaxed_in": "r²SCAN", "starting_structure": "a calculated one from the Alexandria database"}, "values": {"magnetic_order": "antiferromagnetic", "kind_of_order_is_decided_in_this_method": true, "net_moment_μB_per_formula_unit": 0.0, "site_moments_μB": {"Ti1": [0.74, -0.74], "Ti2": [0.74, -0.74], "Cu2": [0.04, -0.04]}, "list_of_orders": [{"order": "the ground state's order (spins opposed in none of the Ti1–Ti1 pairs at 2.74 Å, none of the Ti2–Ti2 pairs at 2.78 Å, all at 3.85 Å and none of the Ti1–Ti2 pairs at 4.54 Å)", "energy_meV_per_magnetic_atom": -6.9}, {"order": "parallel spins", "energy_meV_per_magnetic_atom": 0}, {"order": "spins opposed in none of the Ti1–Ti1 pairs at 2.74 Å, all of the Ti2–Ti2 pairs at 2.78 Å, none at 3.85 Å and none of the Ti1–Ti2 pairs at 4.54 Å", "energy_meV_per_magnetic_atom": 4.7}, {"order": "spins opposed in all of the Ti1–Ti1 pairs at 2.74 Å, none of the Ti2–Ti2 pairs at 2.78 Å, all at 3.85 Å and all of the Ti1–Ti2 pairs at 4.54 Å", "energy_meV_per_magnetic_atom": 29}]}, "ground_state": {"method": "r²SCAN", "program": "dft", "energy_above_hull_meV_per_atom": 49}, "notes_on_the_results": {"notes": ["By their coarse meshes of k-points, the list's energies can be several meV off.", "Spins are parallel out to 3.81 Å, and opposed in all of the Ti2–Ti2 pairs at 3.84 Å and in all of the Ti1–Ti2 pairs at 3.85 Å.", "This is the lowest state found from 27 collinear starts. The list's distances and energies, per Ti, are from rougher runs with fewer k-points, on the structure relaxed from parallel spins. With the two compared states relaxed and with the full k-points, this state lies 7.0 meV per Ti below parallel spins. The list leaves out further states, from +7.7 up."]}}